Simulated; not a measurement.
{"layers_of": "C", "formula": "C", "series": "Only the coverage changes.", "face": "CoSi₂(111)", "about": "Part of a network of reactions for the thermal atomic layer deposition of CoSi2 on itself. The slab was cut from the crystal at rev-vdW-DF2's lattice (a = 5.349 Å), and is 10.7 Å thick, with its lowest 50% of atoms held and Si outermost. In rev-vdW-DF2 it had the lowest surface energy of 18 endings of 9 low-index faces that aren't polar, each in its smallest cell, at chemical potentials midway between those of the film's equilibria with its two neighbouring solids. In rev-vdW-DF2's tests of this slab with Cl, CO and an adatom, a finer k-mesh than the energies' moved an energy of adsorption by up to 0.02 eV (1.6%), a wider cell (where the site was the same) by 0.01 eV (1.2%), and more held layers by 0.09 eV (7.5%), where the percentages are of those energies' mean size.", "method": "Plane-wave PAW DFT in our DFT code. rev-vdW-DF2 made the structures and vibrations, from starts that learned potentials proposed, and r²SCAN+rVV10, optB88-vdW and RPBE are single points on those structures. optB88-vdW is close kin to rev-vdW-DF2, so their agreement shows little. RPBE has no dispersion, so it binds large fragments too weakly, to the slab and to each other. A star marks what is adsorbed. Energies are electronic, with no zero-point energy unless they say so. PET-MAD ran with D3 dispersion. The slab is Co36Si72, with its lowest 54 atoms held, in a cell of 1.12 nm² by 25 Å, with a dipole correction. Its k-mesh is 2×2 shifted for structures and 3×3 shifted for energies, which are extrapolated from a Gaussian smearing of 0.2 eV. Each energy had a search for lower electronic states. rev-vdW-DF2's also tested for a magnet, and the other methods have spin only where it found one. Each layer is the lowest that was found with every copy whole and touching the slab, and with no atom of the slab over about 1.8 Å from its site. It has to repeat with the cell, so an order that doesn't fit is missed. Copies may not come within bonding distance, of about 1.25 single bonds, except by metal, Si or B atoms, or as bare P. Nothing here tests a layer against breaking up, or against a compound of the film.", "known_errors": ["Against 9 binding energies of H, O and small molecules on Ru, Rh and Ir, derived from measurements, the mean absolute error was 0.33 eV (29% of the mean size) in rev-vdW-DF2, 0.49 (43%) in r²SCAN+rVV10, 0.33 (29%) in optB88-vdW and 0.29 (25%) in RPBE. In rev-vdW-DF2, all of them were too strong. RPBE's error is mostly that of NH₃ and two alkanes, which it binds too weakly or not at all. In rev-vdW-DF2, 7 differences between them of over 0.2 eV (0.61 on average) were 25% off, and 100% had the right sign. So rev-vdW-DF2 missed our pass mark (0.2 eV and 25%, with differences under 50% off and 85% right in sign). Trends between faces are barely tested. No measured case had a halogen, a precursor or a large ligand, or was on Mo or a compound.", "Against the 7 densest layers seen in vacuum on Ru and Rh, the mean absolute error was 0.10 of a layer (17% of the mean size) in rev-vdW-DF2, 0.14 (23%) in r²SCAN+rVV10, 0.10 (17%) in optB88-vdW and 0.08 (14%) in RPBE. Ours end where one more molecule binds by under 30 kT, partly at assumed temperatures, and Cl's and Br's were 56% and 31% too dense in rev-vdW-DF2, though slow sticking may limit the measured ones. Against 2 measured falls of binding with coverage on Ru, the mean absolute error was 0.18 eV (41% of the mean size) in rev-vdW-DF2, 0.15 (34%) in r²SCAN+rVV10, 0.18 (40%) in optB88-vdW and 0.07 (16%) in RPBE. So rev-vdW-DF2 met our pass mark (20% in the layers, and 0.2 eV and 50% in the falls). No measured case was of a large ligand, or on Mo or a compound.", "For 42 random fragments and faces, a search twice as long from another seed differed by 0.010 eV a copy on average over 216 counts (4% of their mean change with coverage), and 0.24 at worst, where no atom of the slab had moved by over 0.8 Å. Where one had, it was 0.037 eV a copy on average over 69 counts (11% of their mean change with coverage), and 0.23 at worst.", "In 54 random cases with no spin in the narrower cells, VASP's r²SCAN+rVV10 gave the changes in a copy's mean energy with coverage within 0.011 eV of this program's on average (2.4% of their mean size), and 0.05 eV at worst."], "search": "At each count the learned potential PET-MAD began 64 to 80 relaxations, of ordered and random arrangements and of changes to the lowest. Another learned potential also ranked the lowest, with short anneals. DFT relaxed up to 4 of each count, and a lower one may exist.", "reaction": "CH4(g) → C* + 2 H2(g)", "how_to_read": "A further copy's energy is the mean for those added since the row before. Structures have z from the clean slab's highest atom. Only the last listed copy vibrates, with everything else still, and it needn't be a typical one.", "clean_face_in_rev-vdW-DF2": {"sides_Å": [[11.35, 0.0], [-5.67, 9.83]], "repeats_of_its_smallest_cell": 9, "work_function_eV": 5.15, "highest_atoms_Å": "Si 0.03 2.17 -1.44; Si -1.86 5.44 -1.44; Si -3.75 8.72 -1.44; Si 3.81 2.17 -1.44; Si 1.92 5.44 -1.44; Si 0.03 8.72 -1.44; Si 7.59 2.17 -1.44; Si 5.70 5.44 -1.44; Si 3.81 8.72 -1.44; Co 1.92 1.08 -0.68; Co 0.03 4.35 -0.68; Co -1.86 7.63 -0.68; Co 5.70 1.08 -0.68; Co 3.81 4.35 -0.68; Co 1.92 7.63 -0.68; Co 9.48 1.08 -0.68; Co 7.59 4.35 -0.68; Co 5.70 7.63 -0.68; Si 11.37 -0.01 0.00; Si 9.48 3.26 0.00; Si 7.59 6.54 0.00; Si 3.80 -0.01 0.00; Si 1.91 3.26 0.00; Si 0.02 6.54 0.00; Si 7.59 -0.01 0.00; Si 5.70 3.26 0.00; Si 3.80 6.54 0.00"}, "layers": [{"copies": 1, "per_nm²": 0.9, "each_further_copy_eV": {"rev-vdW-DF2": 2.83, "r²SCAN+rVV10": 3.01, "optB88-vdW": 2.82, "RPBE": 3.2, "range": "0.38 eV, 13% of their mean size (0.19 eV without RPBE)", "signs": "agree"}, "in_rev-vdW-DF2": {"copies_by_their_bonds": {"C to 2 Co and 2 Si": 1}, "bonds_to_the_slab_Å": {"C–Co": "1.80 to 1.92", "C–Si": "1.82 to 1.91"}, "copies_under_a_slab_atom": 1, "mean_bader_charge_e": -1.67, "work_function_eV": 5.01, "largest_move_of_a_slab_atom_Å": 1.04, "the_last_copy's_wavenumbers_cm-1": "306 585 814", "structure_Å": "C -1.76 4.13 -0.24"}}, {"copies": 4, "per_nm²": 3.6, "mean_of_all_copies_eV": {"rev-vdW-DF2": 2.66, "r²SCAN+rVV10": 2.85, "optB88-vdW": 2.66, "RPBE": 3.01}, "in_rev-vdW-DF2": {"copies_by_their_bonds": {"C to 2 Co and 2 Si": 2, "C to 2 Co and 3 Si": 2}, "bonds_to_the_slab_Å": {"C–Co": "1.84 to 2.09", "C–Si": "1.80 to 2.04"}, "to_the_nearest_other_copy_Å": "2.94 to 2.95", "copies_under_a_slab_atom": 3, "mean_bader_charge_e": -1.82, "work_function_eV": 4.85, "largest_move_of_a_slab_atom_Å": 1.44, "the_last_copy_is_bonded": "C to 2 Co and 3 Si", "the_last_copy's_wavenumbers_cm-1": "358 464 816", "structure_Å": "C 1.21 2.90 -0.13; C 2.47 5.94 0.17; C -0.43 6.06 -0.25; C 3.70 1.36 0.26"}}, {"copies": 6, "per_nm²": 5.4, "mean_of_all_copies_eV": {"rev-vdW-DF2": 2.66, "r²SCAN+rVV10": 2.87, "optB88-vdW": 2.66, "RPBE": 2.99}, "in_rev-vdW-DF2": {"copies_by_their_bonds": {"C to 2 Co and 3 Si": 3, "C to 3 Co and 3 Si": 1, "C to 1 Co and 3 Si": 1, "C to 2 Co and 2 Si": 1}, "bonds_to_the_slab_Å": {"C–Co": "1.81 to 2.30", "C–Si": "1.80 to 2.18"}, "to_the_nearest_other_copy_Å": "2.87 to 3.72", "copies_under_a_slab_atom": 3, "mean_bader_charge_e": -1.85, "work_function_eV": 4.61, "largest_move_of_a_slab_atom_Å": 1.37, "the_last_copy_is_bonded": "C to 2 Co and 2 Si", "the_last_copy's_wavenumbers_cm-1": "330 451 715", "structure_Å": "C 5.02 3.46 -0.38; C 2.31 5.94 0.21; C 9.64 2.81 -0.49; C 0.19 4.17 1.18; C -0.10 7.69 0.27; C -2.53 9.58 -0.10"}}, {"copies": 9, "per_nm²": 8.1, "mean_of_all_copies_eV": {"rev-vdW-DF2": 2.58, "r²SCAN+rVV10": 2.78, "optB88-vdW": 2.55, "RPBE": 2.92}, "in_rev-vdW-DF2": {"copies_by_their_bonds": {"C to 2 Co and 3 Si": 8, "C to 2 Co and 2 Si": 1}, "bonds_to_the_slab_Å": {"C–Co": "1.83 to 2.17", "C–Si": "1.79 to 2.20"}, "to_the_nearest_other_copy_Å": "2.94 to 3.08", "copies_under_a_slab_atom": 1, "mean_bader_charge_e": -1.88, "work_function_eV": 4.56, "largest_move_of_a_slab_atom_Å": 1.27, "the_last_copy_is_bonded": "C to 2 Co and 3 Si", "the_last_copy's_wavenumbers_cm-1": "367 494 712", "structure_Å": "C 0.93 5.82 0.34; C 3.74 0.83 -0.14; C 4.72 9.08 0.36; C -3.91 7.79 0.29; C 6.93 2.33 0.25; C 0.77 9.23 0.29; C 4.91 6.14 0.31; C 0.87 2.79 0.30; C -1.73 4.36 0.34"}}, {"copies": 11, "per_nm²": 9.9, "mean_of_all_copies_eV": {"rev-vdW-DF2": 2.44, "r²SCAN+rVV10": 2.61, "optB88-vdW": 2.4, "RPBE": 2.79}, "in_rev-vdW-DF2": {"copies_by_their_bonds": {"C to 1 Co and 3 Si": 6, "C to 2 Co and 3 Si": 2, "C to 3 Co and 4 Si": 1, "C to 1 Co and 2 Si": 1, "C to 3 Co and 3 Si": 1}, "bonds_to_the_slab_Å": {"C–Co": "1.82 to 2.19", "C–Si": "1.80 to 2.42"}, "to_the_nearest_other_copy_Å": "2.76 to 3.07", "copies_under_a_slab_atom": 6, "mean_bader_charge_e": -2.09, "work_function_eV": 4.41, "largest_move_of_a_slab_atom_Å": 1.49, "the_last_copy_is_bonded": "C to 2 Co and 3 Si", "the_last_copy's_wavenumbers_cm-1": "440 525 803", "structure_Å": "C 1.79 2.78 -0.30; C -0.19 6.81 -0.74; C 4.70 7.86 0.83; C 5.11 3.44 -0.39; C 7.92 4.62 1.05; C 1.38 8.02 1.43; C -0.13 4.97 1.33; C 2.64 5.70 0.14; C -1.51 3.03 -0.51; C 7.06 1.49 0.13; C 4.84 -0.22 0.01"}}, {"copies": 13, "per_nm²": 11.7, "mean_of_all_copies_eV": {"rev-vdW-DF2": 2.49, "r²SCAN+rVV10": 2.67, "optB88-vdW": 2.46, "RPBE": 2.84}, "in_rev-vdW-DF2": {"copies_by_their_bonds": {"C to 1 Co and 3 Si": 5, "C to 2 Co and 3 Si": 4, "C to 2 Co and 4 Si": 2, "C to 3 Co and 2 Si": 1, "C to 3 Co and 3 Si": 1}, "bonds_to_the_slab_Å": {"C–Co": "1.86 to 2.24", "C–Si": "1.82 to 2.12"}, "to_the_nearest_other_copy_Å": "2.71 to 3.07", "copies_under_a_slab_atom": 6, "mean_bader_charge_e": -2.13, "work_function_eV": 4.42, "largest_move_of_a_slab_atom_Å": 1.47, "the_last_copy_is_bonded": "C to 2 Co and 4 Si", "the_last_copy's_wavenumbers_cm-1": "528 561 653", "structure_Å": "C 2.59 5.60 0.20; C 0.14 6.71 -0.77; C -0.83 9.54 0.00; C 5.63 7.09 1.33; C -0.14 4.77 1.30; C 6.94 1.64 0.12; C -3.60 9.26 0.45; C -0.47 -0.38 -0.48; C 2.23 2.48 0.05; C -1.70 3.07 -0.56; C 5.17 3.79 -0.48; C 7.86 4.54 1.25; C 7.38 6.41 -0.75"}}, {"copies": 15, "per_nm²": 13.5, "mean_of_all_copies_eV": {"rev-vdW-DF2": 2.55, "r²SCAN+rVV10": 2.73, "optB88-vdW": 2.51, "RPBE": 2.9}, "in_rev-vdW-DF2": {"copies_by_their_bonds": {"C to 1 Co and 3 Si": 5, "C to 2 Co and 3 Si": 4, "C to 1 Co and 2 Si": 2, "C to 3 Co and 3 Si": 2, "C to 2 Co and 2 Si": 2}, "bonds_to_the_slab_Å": {"C–Co": "1.79 to 2.32", "C–Si": "1.77 to 2.28"}, "to_the_nearest_other_copy_Å": "2.57 to 3.08", "copies_under_a_slab_atom": 9, "mean_bader_charge_e": -1.99, "work_function_eV": 4.8, "largest_move_of_a_slab_atom_Å": 1.59, "the_last_copy_is_bonded": "C to 2 Co and 3 Si", "the_last_copy's_wavenumbers_cm-1": "386 505 636", "structure_Å": "C 7.64 1.22 0.32; C 2.65 2.04 0.14; C 2.89 5.10 0.26; C 8.26 4.21 1.50; C 7.36 6.25 -0.38; C -0.52 9.76 0.27; C 4.91 7.33 1.15; C -1.51 2.84 -0.41; C -2.95 8.98 -0.08; C 1.59 7.60 1.36; C -1.55 6.99 1.37; C 0.14 6.24 -0.65; C 0.04 0.55 -0.35; C 0.27 4.38 1.45; C 5.53 3.35 -0.34"}}], "denser_layers": "With 16 copies PET-MAD's relaxations left no such layer: two copies came within bonding distance (32 starts). DFT didn't try that count. So the last row is where the search ended, and a real layer may saturate before or after it.", "unevenness": "In rev-vdW-DF2 these counts lie above patches of a thinner and a denser layer: 4 (0.90 eV a cell), 6 (1.35 eV a cell), 9 (1.25 eV a cell). Either the copies gather into islands, or the denser layer rebuilds the face, or the cell or the search missed a lower arrangement.", "lower_structures": ["In rev-vdW-DF2, with 13 in the cell, a start in which two copies came within bonding distance ended 0.90 eV a cell lower, so that layer is at best metastable."], "doubts": ["Some of these results are doubtful; see the notes after them."], "notes_on_the_results": {"doubts": ["With 1, 4, 6, 9, 11, 13, 15 in the cell, atoms of the slab move by up to 1.6 Å, which the listed structures don't show. So those energies include a lifting of atoms or a rebuilding of the face, which wasn't searched for itself. They can lie several eV a cell above the lowest, so no further copy's energy is listed between such a row and the next."]}, "run_times": ["a search for a fragment's layers with the learned potential PET-MAD (126 atoms): 2,524 s on 16 vCPUs (AMD EPYC).", "anneals by molecular dynamics, and relaxations with a learned potential, and not DFT, 7 runs (109 to 123 atoms): 51 to 126 s each on one shared H100.", "relaxations with a learned potential, and not DFT, 7 runs (109 to 123 atoms): 1 to 2 s each on one shared H100.", "rev-vdW-DF2 relaxation of a slab in our DFT code, 26 runs (108 to 123 atoms): 32 to 195 s each on 16 vCPUs (AMD EPYC).", "rev-vdW-DF2 single point on a slab in our DFT code, with a search for lower electronic states, 9 runs (108 to 123 atoms): 21 to 331 s each on 16 vCPUs (AMD EPYC).", "r²SCAN+rVV10 single point on a slab in our DFT code, with a search for lower electronic states, 8 runs (108 to 123 atoms): 129 to 169 s each on 16 vCPUs (AMD EPYC).", "optB88-vdW single point on a slab in our DFT code, with a search for lower electronic states, 8 runs (108 to 123 atoms): 38 to 68 s each on 16 vCPUs (AMD EPYC).", "RPBE single point on a slab in our DFT code, with a search for lower electronic states, 8 runs (108 to 123 atoms): 30 to 47 s each on 16 vCPUs (AMD EPYC).", "rev-vdW-DF2 force constants of an adsorbate by finite differences in our DFT code, 7 runs (109 to 123 atoms): 71 to 107 s each on 16 vCPUs (AMD EPYC)."]}